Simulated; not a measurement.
{"formula": "InGaVF6", "space_group": "P312", "property": "band gap", "method": {"name": "HSE06, without phonons or spin–orbit coupling", "program": "dft", "known_error": "In our tests on 44 magnetic insulators of 3d metals, HSE06 missed the measured gap, mostly an edge of absorption, by 0.7 eV on average, and was usually too wide."}, "notes": ["Whether the gap is direct is judged in the zone of the magnetic cell, which is twice as large as the crystal's primitive cell and folds its bands.", "Excitations within a partly filled d shell can absorb light far below this gap.", "HSE06 with spin–orbit coupling isn't set up here for magnets.", "Spin–orbit coupling, which is left out, may change this gap.", "The remaining notes are on the crystal's structure and ground state.", "r²SCAN+U can choose the wrong magnetic order, or give one to a crystal that really has none."], "caution": "The crystal's structure or ground state is in some doubt; see the notes after the results.", "structure": {"cell": {"a": 5.356, "c": 5.915}, "sites": [["In", "1a", 0, 0, 0], ["Ga", "1d", "1/3", "2/3", 0.5], ["V", "1f", "2/3", "1/3", 0.5], ["F", "6l", 0.0262, 0.384, 0.3212]], "relaxed_in": "r²SCAN+U (U = 1 eV on V)", "starting_structure": "a calculated one from the Alexandria database"}, "values": {"band_gap_eV": 3.19, "gap_type": "indirect, but nearly direct", "least_direct_gap_eV": 3.22, "band_gap_with_spin_orbit_eV": null, "sizes_of_the_largest_moments_within_atomic_spheres_μB": {"V": 2.29}}, "ground_state": {"method": "r²SCAN+U", "program": "dft", "energy_above_hull_meV_per_atom": 40, "band_gap_eV": 2.22, "magnetic_order": "antiferromagnetic", "kind_of_order_is_decided_in_this_method": false}, "notes_on_the_results": {"notes": ["The remaining notes are on the crystal's structure and ground state.", "The magnetic order is undecided, since the lowest states are too close to rank with confidence.", "The gap depends on the order: in r²SCAN+U and on the same k-points, another state, with a net moment of 3.0 μB per formula unit, has a gap that is 0.07 eV narrower."]}, "run_times": {"this_property": ["HSE06 single point with band energies (18 atoms, 30 k-points, bands at 5 k-points, spin-polarised): 69 s on 16 vCPUs (AMD EPYC)."]}}